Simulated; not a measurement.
{"formula": "Tl9YTe6", "space_group": "I4/m", "property": "relaxed structure and formation energy", "method": {"name": "r²SCAN+rVV10", "program": "our DFT code"}, "notes": ["A learned potential took the relaxation's first steps, and DFT finished it. No distortion of lower symmetry was looked for, except any that an order of spins or orbitals brings, so the crystal may be unstable against one.", "The values with spin–orbit coupling rest on a further run, with no atom moved. All the others leave it out. In our tests on six compounds, our DFT code and VASP differed by 0.01 eV per atom on average in the coupling's effect on the formation energy.", "The hull is built from a list of measured and predicted phases of these elements, in the same method. Most of those were relaxed by a learned potential and then loosely by DFT, which in a few left the potential's cell as it was.", "In our tests the cohesive energies of 22 transition metals missed by 0.4 eV per atom on average, and a compound carries its elements' errors in proportion.", "Without spin–orbit coupling, which lowers free atoms of Tl, Pb, Bi and Po, the cohesive energy is too high.", "A label such as Tl1 counts that element's sites, in the structure's order.", "The formation energy is relative to hcp Tl, hcp Y (ferromagnetic in r²SCAN+rVV10, unlike the real metal; the moments lower that metal by about 40 meV per Y atom) and trigonal Te.", "Our list of phases has no other structure of this formula, so none was compared.", "Without spin–orbit coupling, a narrow gap in r²SCAN+rVV10 of a compound of Sb, Te, Hg or Tl can be too wide as well as too narrow.", "With spin–orbit coupling a gap in r²SCAN+rVV10 is usually too narrow, so it needn't be nearer the real one than the gap without."], "caution": "Some of these results are doubtful; see the notes after them.", "structure": {"cell": {"a": 8.878, "c": 13.143}, "sites": [["Tl", "2a", 0, 0, 0], ["Tl", "16i", 0.1536, 0.3603, 0.3397], ["Y", "2b", 0, 0, 0.5], ["Te", "4e", 0, 0, 0.2653], ["Te", "8h", 0.1779, 0.3505, 0]], "relaxed_in": "r²SCAN+rVV10", "before_relaxation": {"source": "a calculated one, made by putting other elements into a structure from the Materials Project or the Crystallography Open Database and relaxing it with the learned potential PET-OMat", "space_group": "I4/m", "cell": {"a": 9.009, "c": 13.58}, "sites": [["Tl", "2a", 0, 0, 0], ["Tl", "16i", 0.1401, 0.3456, 0.342], ["Y", "2b", 0, 0, 0.5], ["Te", "4e", 0, 0, 0.2701], ["Te", "8h", 0.1806, 0.3508, 0]]}}, "values": {"formation_energy_eV_per_atom": -0.573, "energy_above_hull_meV_per_atom": 0, "cohesive_energy_eV_per_atom": 3.11, "band_gap_eV": 0.68, "gap_is_direct": false, "least_direct_gap_eV": 0.96, "density_g_per_cm3": 8.64, "volume_Å3_per_atom": 32.37, "magnetic_order": "none", "formation_energy_with_spin_orbit_eV_per_atom": -0.514, "band_gap_with_spin_orbit_eV": 0.46, "least_direct_gap_with_spin_orbit_eV": 0.74, "dimensions_of_bonding": 3, "is_polar": false, "nearest_neighbours_Å": {"Y–Te": 3.08, "Tl–Te": 3.19}, "neighbours": {"Tl1": "6 Te at 3.49 Å [TlTe₆ octahedron]", "Tl2": "5 Te at 3.19 to 3.61 Å and 4 Tl (3 at 3.51 and 1 at 3.69 Å)", "Y": "6 Te (2 at 3.08 and 4 at 3.15 Å) [YTe₆ octahedron]", "Te1": "1 Y at 3.08 Å and 9 Tl (1 at 3.49, 4 at 3.59 and 4 at 3.61 Å)", "Te2": "1 Y at 3.15 Å and 7 Tl at 3.19 to 3.52 Å"}, "lowest_mixture_of_other_formulas": [{"formula": "Tl2Te", "space_group": "C2/c", "share_of_atoms": 0.75, "formation_energy_eV_per_atom": -0.342, "structure_is_from": "the Materials Project"}, {"formula": "TlYTe2", "space_group": "R-3m", "share_of_atoms": 0.25, "formation_energy_eV_per_atom": -1.244, "structure_is_from": "the Materials Project"}], "energy_above_that_mixture_meV_per_atom": -5}, "notes_on_the_results": {"notes": ["With a gap as narrow as this crystal's, r²SCAN+rVV10 can put the wrong valley lowest, as it does in Ge.", "Through its 6 Te, Tl1 shares faces with 8 Tl, and corners with 16 Tl (Tl–Te–Tl 106 to 131°) and 6 Y. Through its 5 Te, Tl2 shares faces with 2 Tl and 1 Y, edges with 7 Tl, and corners with 14 Tl (Tl–Te–Tl 58 to 156°) and 2 Y. Through its 6 Te, Y shares faces with 8 Tl, and corners with 22 Tl.", "No moments survive from a start with parallel spins.", "The band gap is indirect, from Γ to a point near k = (0, 0, 0.4). At their nearest, the two edges' k-points lie 0.19 Å⁻¹ apart. The least direct gap lies at a point near k = (0, 0, 0.28). Here k is in the reciprocal axes of the conventional cell."], "on_the_method": {"known_error": "On compounds with a large volume per atom in our tests, it missed measured formation enthalpies by 0.06 eV per atom and volumes by 1.7% on average. Its competing phases and elements may have used any of our builds. Put on one zero, their energies agreed within 0.13 meV per atom in nine of ten, but about one magnetic run in fifty ended in another state."}}, "run_times": {"relaxation_and_ground_state": ["The learned potential PET-MAD, first guess at the structure, which DFT may not use (16 atoms): 12 s on 4 vCPUs (AMD EPYC).", "Our DFT code, r²SCAN+rVV10 single point, 2 runs (16 atoms): 13 s (3×3×3 k-mesh) and 20 s (16 k-points, spin-polarised) on 4 vCPUs (Intel Xeon).", "Our DFT code, r²SCAN+rVV10 single point (16 atoms, 128 k-points): 13 s on 16 vCPUs (Intel Xeon).", "Our DFT code, r²SCAN+rVV10 relaxation, 2 runs (16 atoms): 15 s (75 k-points, 2 steps) and 16 s (4×4×4 k-mesh, 8 steps) on 16 vCPUs (Intel Xeon).", "Our DFT code, r²SCAN+rVV10 single point with band energies, 3 runs (16 atoms, 4×4×4 k-mesh): from 7 s (bands at 6 k-points) to 17 s (bands at 42 k-points) on 16 vCPUs (Intel Xeon), summing to 35 s.", "Our DFT code, r²SCAN+rVV10+SOC single point with band energies, 2 runs (16 atoms, 3×3×3 k-mesh): 18 s (with a search for the band edges over many further k-points) and 20 s (bands at 11 k-points) on 16 vCPUs (Intel Xeon).", "Together these used 34 vCPU-minutes."]}}